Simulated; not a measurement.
{"defect": "interstitial F", "place": "0.2 Å into the amorphous SiO₂ from interface 3, the second interface of SiO₂ with HfO₂", "stack": "HfO₂/SiO₂ on Si(001) (model 2)", "series": ["an interstitial at one place by the interface (at atom O236) in a stack of HfO₂/SiO₂ on Si(001) (model 2), by its element"], "model": "The clean cell has 289 atoms and is 10.9 × 10.9 Å in the plane. It repeats 16 Å of Si, 6 Å of amorphous SiO₂, 11 Å of amorphous HfO₂ and 6 Å of amorphous SiO₂, with no vacuum. The cell is a periodic stack of 16 Å of Si(001), at its own r²SCAN lattice in the plane, and 11 Å of amorphous HfO₂, of about 9.3 g/cm³, with 6 Å of amorphous SiO₂ between them on each side. The channel's two faces have 24 Si–O and 4 Si–H bonds, and 2 Si–Si between their own atoms. The film has just enough oxygen to close every shell. The learned potentials NEP89 and PET-MAD melted the film and cooled it over about 160 ps, with restraints that kept the faces' chosen bonds, the layers and a small dipole, and kept it from crystallising. It was chosen from several such quenches for a clean gap and a weak field in the channel, in r²SCAN. r²SCAN made and undid 48 defects in it, to let it settle, and relaxed its atoms and its period. A real interface has many local structures, and this is only one model. The disorder of so small a cell leaves a built-in field of about 0.6 V/nm in the film, in HSE06, which shifts its levels with depth.", "method": "Plane-wave PAW DFT in our DFT code, with waves that fade out about a cutoff of 510 eV and end at 561, the one k-point (¼, ¼, ¼) and 0.01 eV of Gaussian smearing. The meta-GGA r²SCAN and the screened hybrid HSE06 each relaxed all the atoms, at a fixed lattice. The learned potential PET-MAD, which knows no charge, relaxed 82 starts near this site and proposed 32 forms. Rough neutral single points, and then the relaxed states' orbitals, suggested which charges could be stable with the Fermi level between about -1.6 and 2.7 eV on HSE06's scale below. No charge past ±4 was tried, nor past ±2 in a cell that differs from the clean one only by an O atom or an added H. r²SCAN relaxed the likeliest forms, and some that were built by rule, with the charge 0 or −1. In each charge that it held, it also relaxed any new form among the lowest two that another learned potential found from those forms and 32 or more distortions. That search had two rounds, whose starts and forms are counted together, repeats included. The second had more and other distortions, and handed up to twice as many forms to r²SCAN. HSE06 relaxed the lowest of them and further starts, with the charge −1. Each charge's lowest state was then solved again, in every functional, with a free spin and a search for lower electronic states. A charge counts only if it stays at the defect. Its periodic images are removed by this study's own solution of Komsa and Pasquarello's model, with a Gaussian charge and a fitted dipole between layers of calculated permittivity, lined up at the far atoms. As a check, HSE06 relaxed each state again in a cell of twice the area, without that search. A layer's band edges are calculated apart, in the same functional on a k-mesh, and lined up by the potential at its inner atoms. They are the bulk material's, and lack a thin layer's confinement, though a monolayer's are those of the lone sheet. A crystal's have r²SCAN's shift from spin–orbit coupling, which nothing else has, and a glass's lie in the tails of its bands. No energy has vibrations or temperature.", "known_errors": "Against 10 measured levels of dangling bonds at Si and SiC under SiO₂, HSE06 was 0.58 eV off on average (28% of the gap). That failed our check, as it did no better between like cases than predicting no change. On Si its +1/0 levels were on average 0.31 eV too low (28%), and its 0/−1 levels 0.13 eV too high (12%). On SiC those of a C adatom over a second-layer C, which may not be the measured centre, were 2.01 eV too high (62%). Against 46 measured levels of main-group defects in bulk crystals, placed in the middle of such stacks' channels, HSE06 gave a value for 43, and was 0.13 eV off on average (7% of the gap). That missed our marks, but beat predicting no change between like cases. Against 24 measured levels of transition metals placed likewise, HSE06 was 0.18 eV off on average (13% of the gap). That passed our check. Against 9 measured levels in insulators, which are less surely assigned, HSE06 gave a value for 7, and was 0.54 eV off on average (8% of the insulator's calculated gap), mostly too low. That missed our marks, but beat predicting no change between like cases. Against 36 measured valence offsets at insulators, HSE06 was 0.73 eV off on average (36% of their size), mostly too low. That missed our marks, but beat predicting no change between like cases. HSE06's isotropic hyperfine couplings were a median of 22% from 9 measured ones. That missed our marks, but beat predicting no change between like cases. This stack's HSE06 barrier for holes from Si into amorphous SiO₂, as a mean over its interfaces, is 0.63 eV (14%) under the median of 4 laboratories' measurements. This stack's HSE06 barrier for holes from amorphous HfO₂ into amorphous SiO₂, as a mean over its interfaces, is 0.32 eV (32%) under the median of 2 laboratories' measurements. This stack's HSE06 barrier for electrons from the valence edge of Si into amorphous SiO₂, as a mean over its interfaces, is 0.60 eV (14%) under the median of 2 laboratories' measurements. A 4×4 k-mesh moved r²SCAN's formation energies of seven defects by up to 0.03 eV (about 1%) in a stack on Si that is 12 Å wide, and a Si vacancy's by 0.18 eV (about 5%) in one of 11 Å. The search for forms had one round unless the method says two, and it can miss a lower one, above all in a glass. After one round, a harder search put some charge over 0.1 eV lower in r²SCAN in 18 of 70 random defects, by 0.55 eV on average (19% of those formation energies) and up to 1.3. After two, a third round did so in 8 of 50 others, by 0.47 eV on average (23% of those formation energies) and up to 1.0. A state with fewer than two unpaired electrons had our DFT code's light search for lower electronic states, and its standard one lowered none of 180 such states. In 139 defects, VASP's r²SCAN levels on the same structures differed by 0.02 eV on average (0.8% of the first layer's HSE06 gap).", "notes": ["Other charges were tried only in r²SCAN, which gave none that HSE06 took up. This cell can't show a shallow level.", "The defect may have further levels in its own layer's wider gap, since a charge whose orbital lies in the bands of Si can't be kept on it here."], "conventions": "Edges, levels and orbitals count from each functional's own valence edge of Si, where that layer comes nearest to the defect. A formation energy has the Fermi level there, and exchanges atoms with F₂ molecules. Atoms keep their numbers in the clean stack. The near atoms' places count from the defect's centre, with z across the layers. Each is at its periodic image nearest that, so a bond may cross the cell's edge. An IAO charge is an atom's charge in our DFT code's intrinsic atomic orbitals.", "band_edges_eV": {"HSE06": {"Si": {"valence": 0.0, "conduction": 1.13}, "amorphous HfO₂": {"valence": -2.75, "conduction": 2.81}, "amorphous SiO₂": {"valence": -3.59, "conduction": 3.88}}, "HISS": {"Si": {"valence": 0.0, "conduction": 1.41}, "amorphous HfO₂": {"valence": -3.12, "conduction": 3.23}, "amorphous SiO₂": {"valence": -4.09, "conduction": 4.45}}, "TASK": {"Si": {"valence": 0.0, "conduction": 1.0}, "amorphous HfO₂": {"valence": -2.51, "conduction": 2.81}, "amorphous SiO₂": {"valence": -3.36, "conduction": 5.14}}, "r²SCAN": {"Si": {"valence": 0.0, "conduction": 0.76}, "amorphous HfO₂": {"valence": -2.27, "conduction": 2.17}, "amorphous SiO₂": {"valence": -3.01, "conduction": 3.35}}, "G₀W₀ from HSE06, in the bulk crystal, on HSE06's scale, with no like correction to the defect's levels": {"known_error": "G₀W₀'s edges aren't shown to be better than the hybrids'. It has no vertex terms or vibrations, its gap of Si is 1.41 eV, or 26% over the 1.12 measured at room temperature, and a start from r²SCAN made seven crystals' gaps 6 to 15% narrower.", "Si": {"valence": -0.55, "conduction": 0.86}}}, "lowest held charges as the Fermi level rises through the gap of Si": {"HSE06": ["−1"], "HISS": ["−1"], "TASK": ["−1"], "r²SCAN": ["−1"]}, "charge_states": [{"charge": "−1", "formation_energy_eV": {"HSE06": -2.76, "HISS": -2.81, "r²SCAN": -3.28}, "in_HSE06": {"net_spin_moment_mu_B": 0, "atoms": [{"atom": "F290", "bonds_angstrom": {"Hf183": 1.951}, "iao_charge": -0.51}], "new_bonds_angstrom": {"Hf134–O166": 2.66, "Hf183–F290": 1.95}, "largest_move_of_a_host_atom_angstrom": {"within 5 Å": 0.75, "beyond": 0.35}, "included_correction_for_periodic_images_eV": -0.11, "near_atoms_angstrom": {"F290": [0.0, 0.0, 0.0], "Hf183": [-1.73, -0.03, -0.9], "O272": [-1.89, -0.22, 1.58], "O139": [-0.46, 0.57, -2.4], "O236": [1.98, -1.56, 0.17], "O163": [1.67, 1.94, -0.9], "Si286": [-1.6, -1.87, 1.51], "O167": [-0.09, -2.4, 1.63], "Hf198": [2.85, 0.03, -0.64], "Si130": [0.99, -2.77, 0.43], "O262": [-2.14, -2.06, -0.01], "O195": [-2.44, 1.79, -0.48], "O282": [0.14, -3.18, -0.87], "O121": [-1.72, -1.51, -2.45], "O256": [3.29, 0.64, 1.17], "Si203": [1.5, 3.22, 0.08], "O264": [-0.03, 3.58, 0.32]}}, "change of HSE06's formation energy in a cell of twice the area, eV": -0.01, "higher_forms_without_the_electronic_search": {"r²SCAN": [{"eV_higher": 0.33, "net_spin_moment_mu_B": 0, "new_bonds_angstrom": {"Si130–F290": 1.61, "Hf134–O166": 2.56, "Hf183–O236": 1.98, "Hf198–F290": 2.38}, "broken_bonds_angstrom": {"Si130–O236": 2.88, "Hf172–O207": 2.9}}, {"eV_higher": 0.38, "net_spin_moment_mu_B": 0, "new_bonds_angstrom": {"Hf134–O166": 2.49, "O149–Hf150": 2.3, "O167–Hf213": 2.09, "Hf183–F290": 2.15, "Hf198–F290": 2.33, "O208–Hf267": 2.53, "O236–Si286": 1.61}, "broken_bonds_angstrom": {"Hf150–O154": 2.88, "O167–Si286": 2.94, "Hf198–O236": 4.42, "O248–Hf252": 3.07}}, {"eV_higher": 0.71, "net_spin_moment_mu_B": 0, "new_bonds_angstrom": {"Si286–F290": 1.65}}, {"eV_higher": 0.81, "net_spin_moment_mu_B": 0, "new_bonds_angstrom": {"Hf161–O186": 2.51, "Si286–F290": 1.6}, "broken_bonds_angstrom": {"Hf150–O207": 3.08, "O272–Si286": 2.7}}]}}], "charges_tried_and_not_held": {"r²SCAN": {"0": "a hole lay in the stack's own filled states, wholly or in part"}}, "agreement_of_the_functionals": {"formation_energies_of_one_sign": "1 of 1"}, "run_times": ["r²SCAN relaxation in our DFT code (289 atoms): 183 s on 16 vCPUs (AMD EPYC).", "search of the defect's forms with the learned potential PET-MAD, 2 runs (290 atoms): 511 to 634 s each on 16 vCPUs (AMD EPYC, Intel Xeon).", "r²SCAN single point with a search for lower states in our DFT code (289 atoms): 187 s on 32 vCPUs (AMD EPYC).", "r²SCAN rough single points on the proposed forms in our DFT code, 8 runs (290 atoms): 295 to 382 s each on 16 vCPUs (AMD EPYC 9755, Intel Xeon 6975P-C).", "r²SCAN relaxation in our DFT code, 15 runs (289 to 290 atoms): 15 to 37 s each on one H100.", "relaxations with a learned potential, and not DFT, 2 runs (290 atoms): 11 to 25 s each on one shared H100.", "r²SCAN single point with a search for lower states in our DFT code (290 atoms): 27 s on one H100.", "HSE06 relaxation in our DFT code (289 atoms): 627 s on 32 vCPUs (AMD EPYC).", "HSE06 single point with a search for lower states in our DFT code (289 atoms): 73 s on one H200.", "HSE06 relaxation in our DFT code, 2 runs (290 to 579 atoms): 26 to 90 s each on one H100.", "HSE06 single point with a search for lower states in our DFT code (290 atoms): 75 s on one H100.", "HISS single point with a search for lower states in our DFT code (290 atoms): 95 s on one H100.", "HISS single point with a search for lower states in our DFT code (289 atoms): 122 s on one H200.", "TASK single point with a search for lower states in our DFT code (290 atoms): 21 s on one H100.", "TASK single point with a search for lower states in our DFT code (289 atoms): 224 s on 32 vCPUs (AMD EPYC).", "HSE06 relaxation in our DFT code (578 atoms): 91 s on one H200."]}